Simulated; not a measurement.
{"formula": "BeAlSiO4(OH)", "space_group": "P2_1/c", "property": "the elastic constants, and the bulk, shear and Young's moduli", "method": {"name": "small strains, starting from the crystal as relaxed in PBEsol", "program": "our DFT code", "run_in": "PBEsol", "as_run": ["Our DFT code strained the relaxed crystal, in PBEsol."], "in_general": "The cell is strained slightly along each independent direction, its atoms are relaxed, and the elastic constants are read from the stresses, in the ground state's own method and magnetic order. The moduli are Hill's means for a dense polycrystal at 0 K. They say how a perfect crystal gives at first, and nothing of when it yields or breaks. Our DFT code, VASP or ABINIT gives the forces and stresses, and our own scripts fit the constants to them. Outside our DFT code they also relax the atoms, and they correct VASP's stress for its cutoff."}, "notes": ["Our DFT code strained the relaxed crystal, in PBEsol."], "values": {"bulk_modulus_in_GPa": 147, "shear_modulus_in_GPa": 92, "Young's_modulus_in_GPa": 229}, "structure": {"cell": {"a": 4.634, "b": 14.348, "c": 4.79, "beta": 100.24}, "sites": [["Be", "4e", 0.0436, 0.199, 0.3275], ["Al", "4e", 0.4583, 0.5553, 0.2482], ["H", "4e", 0.5174, 0.2044, 0.4801], ["Si", "4e", 0.0368, 0.6001, 0.6763], ["O", "4e", 0.0293, 0.7004, 0.844], ["O", "4e", 0.1515, 0.623, 0.3773], ["O", "4e", 0.2634, 0.5318, 0.8816], ["O", "4e", 0.2901, 0.0532, 0.8989], ["O", "4e", 0.3795, 0.1685, 0.3425]], "relaxed_in": "PBEsol", "starting_structure": "a measured one from the Crystallography Open Database"}, "notes_on_the_results": {"notes": ["Elastic constants in GPa (atoms relaxed under strains of about 1%, x along a and y in the plane of a and b): C₁₁ = 272, C₁₂ = 83.3, C₁₃ = 98.8, C₂₂ = 242, C₂₃ = 76.6, C₃₃ = 304, C₄₄ = 99.7, C₅₅ = 105, C₆₆ = 77.2, C₁₅ = 13.4, C₂₅ = 14.9, C₃₅ = −9.2, C₄₆ = 12.9.", "A polycrystal, by Hill's mean: bulk modulus 147 GPa, shear modulus 92.2 GPa, Young's modulus 229 GPa, Poisson's ratio 0.24."]}, "run_times": {"this_calculation": ["Our DFT code, PBEsol relaxation in a fixed cell for the elastic constants, 9 runs (36 atoms, 72 k-points): from 11 s (5 steps) to 19 s (6 steps) on 16 vCPUs (AMD EPYC), summing to 2.0 min."]}}